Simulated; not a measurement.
{"formula": "SmAlO3", "space_group": "Pnma", "property": "relaxed structure and ground state", "method": {"name": "optB86b-vdW", "program": "VASP 6.6.1", "in_general": "The crystal is relaxed with density functional theory in VASP, a plane-wave PAW code, using optB86b-vdW, a nonlocal van der Waals functional, with spin. DFT starts from a learned potential's guess (PET-MAD or PET-OMat) where that lies near the starting structure, and from the starting structure too where the guess goes far. A few collinear magnetic orders are tried wherever a moment survives, and the relaxation keeps the starting symmetry unless such an order lowers it. All this is at 0 K, for perfectly ordered crystals, without zero-point energy, spin–orbit coupling or a Hubbard U. VASP gives the energies, forces and stresses, and our own optimiser moves the atoms and the cell, with the stress corrected for the finite cutoff.", "caveats": ["Holding 4f in the core can leave false steps in formation energy against La and Lu, which keep it in the valence. We haven't measured them in optB86b-vdW. A frozen 4f shell overstates the lanthanides' contraction. In our r²SCAN tests against measured cells, insulators' volumes were typically 2% too large with Pr or Nd and 1 to 2% too small with Dy to Tm, against 0.5% too large with Y, La or Lu.", "Our PAW files hold the 4f electrons of Sm in the core, as those of a trivalent ion, so its 4f moments and levels are left out unless a method treats that shell by name."]}, "notes": ["Sm is calculated as trivalent, with its 4f electrons held in the core, so their moment and levels are left out.", "Holding 4f in the core can leave false steps in formation energy against La and Lu, which keep it in the valence. We haven't measured them in optB86b-vdW. A frozen 4f shell overstates the lanthanides' contraction. In our r²SCAN tests against measured cells, insulators' volumes were typically 2% too large with Pr or Nd and 1 to 2% too small with Dy to Tm, against 0.5% too large with Y, La or Lu."], "values": {"volume_Å3_per_atom": 10.54, "density_g_per_cm3": 7.1, "formation_energy_eV_per_atom": -3.522, "band_gap_eV": 4.74, "least_direct_gap_eV": 4.74, "magnetic_order_without_4f_moments": "none"}, "structure": {"cell": {"a": 5.31, "b": 7.493, "c": 5.297}, "sites": [["Sm", "4c", 0.0314, 0.25, 0.4925], ["Al", "4a", 0, 0, 0], ["O", "4c", 0.489, 0.25, 0.5692], ["O", "8d", 0.2208, 0.537, 0.7215]], "relaxed_in": "optB86b-vdW", "starting_structure": "a measured one from the Crystallography Open Database", "before_relaxation": {"space_group": "Pnma", "cell": {"a": 5.29, "b": 7.474, "c": 5.291}, "sites": [["Sm", "4c", 0.024, 0.25, 0.495], ["Al", "4a", 0, 0, 0], ["O", "4c", 0.4903, 0.25, 0.5644], ["O", "8d", 0.223, 0.5335, 0.7234]]}}, "measured": ["Measured at an unlisted temperature: a = 5.290 Å, b = 7.474 Å and c = 5.291 Å (Marezio et al., Journal of Solid State Chemistry 4, 11, 1972; COD 1524853). The relaxed volume is 0.8% larger. In the measured cell, the relaxed fractional coordinates put every atom within 0.05 Å of its measured place."], "notes_on_the_results": {"notes": ["Relaxed SmAlO₃: space group Pnma, 20 atoms in the primitive cell, 10.54 Å³ per atom, 7.10 g/cm³", "Neighbours: Sm has 10 O at 2.33 to 2.98 Å [2 more O at 3.10 Å]. Al has 6 O (2 at 1.90 and 4 at 1.91 Å) [AlO₆ octahedron]. O1 has 2 Al at 1.91 Å (158° apart) and 4 Sm (2 at 2.33 to 2.46 and 2 at 2.91 to 2.98 Å). O2 has 2 Al at 1.90 and 1.91 Å (159° apart) and 3 Sm (1 at 2.37, 1 at 2.52 and 1 at 2.67 Å). The shortest Sm–Al distance is 3.11 Å, Sm–Sm 3.69 Å and Al–Al 3.75 Å.", "Formation energy: −3.522 eV per atom, from rhombohedral Sm (space group R-3m), fcc Al (space group Fm-3m) and O₂ molecules.", "Magnetism: no moments survive from a start with parallel spins. Sm's 4f moment is left out, since its 4f electrons are held in the core.", "Band gap (optB86b-vdW): 4.74 eV, direct, at Γ. The valence bands are as high at the zone-boundary point k = (0.5, 0, 0.5), to within 0.01 eV. Here k is in the reciprocal axes of the conventional cell."]}, "run_times": {"this_calculation": ["The learned potential PET-OMat, first guess at the structure, which DFT may not use (20 atoms): 14 s on 4 vCPUs (AMD EPYC).", "VASP, optB86b-vdW single point, 2 runs (20 atoms): 30 s (24 k-points, spin-polarised, light settings) and 57 s (96 k-points) on 32 vCPUs.", "The learned potential PET-OMat, finite-difference Hessian to precondition DFT's relaxation (20 atoms): 10 s on 4 vCPUs (Intel Xeon).", "VASP, optB86b-vdW relaxation (20 atoms, 24 k-points, 3 steps): 84 s on 32 vCPUs (Intel Xeon).", "VASP, optB86b-vdW single point with band energies (20 atoms, 54 k-points, bands at 87 k-points): 3.4 min on 32 vCPUs (AMD EPYC).", "Together these used 3.4 vCPU-hours."]}}